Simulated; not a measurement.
{"formula": "NiIrZnSn", "space_group": "F-43m", "property": "relaxed structure and formation energy", "method": {"name": "r²SCAN", "program": "our DFT code", "known_error": "On magnetic metals in our tests, it missed measured formation enthalpies by 0.08 eV per atom and volumes by 2% on average. Its competing phases and elements may have used any of our builds. Put on one zero, their energies agreed within 0.13 meV per atom in nine of ten, but about one magnetic run in fifty ended in another state."}, "notes": ["A learned potential took the relaxation's first steps, and DFT finished it. No distortion of lower symmetry was looked for, except any that an order of spins or orbitals brings, so the crystal may be unstable against one.", "The values with spin–orbit coupling rest on a further run, with no atom moved and the spins started along c. All the others leave it out. In our tests on six compounds, our DFT code and VASP differed by 0.01 eV per atom on average in the coupling's effect on the formation energy.", "The hull is built from a list of measured and predicted phases of these elements, in the same method. Most of those were relaxed by a learned potential and then loosely by DFT, which in a few left the potential's cell as it was.", "In our tests the cohesive energies of 22 transition metals missed by 0.4 eV per atom on average, and a compound carries its elements' errors in proportion.", "The states at the Fermi level are averaged over about 0.1 eV.", "Our list of phases has no other structure of this formula, so none was compared.", "r²SCAN puts grey tin, the reference for Sn, about 0.1 eV per atom too far below white tin, the metal (against the real difference in Mehl et al., arXiv:2010.07168). So a metal's formation energy can be about 0.1 eV too high for each Sn atom, as our fit to measured intermetallics also finds, with a wide scatter. That changes its energy above the hull only where elemental Sn is a competing phase."], "caution": "Some of these results are doubtful; see the notes after them.", "structure": {"cell": {"a": 6.155}, "sites": [["Ni", "4a", 0, 0, 0], ["Ir", "4b", 0.5, 0.5, 0.5], ["Zn", "4c", 0.25, 0.25, 0.25], ["Sn", "4d", 0.75, 0.75, 0.75]], "relaxed_in": "r²SCAN", "before_relaxation": {"source": "a calculated one from the Alexandria database", "space_group": "F-43m", "cell": {"a": 6.222}, "sites": [["Ni", "4a", 0, 0, 0], ["Ir", "4b", 0.5, 0.5, 0.5], ["Zn", "4c", 0.25, 0.25, 0.25], ["Sn", "4d", 0.75, 0.75, 0.75]]}}, "values": {"formation_energy_eV_per_atom": -0.141, "energy_above_hull_meV_per_atom": 119, "cohesive_energy_eV_per_atom": 4.27, "band_gap_eV": 0.0, "states_at_fermi_level_per_eV_per_atom": 0.58, "unenhanced_sommerfeld_coefficient_mJ_per_K2_per_mol_of_atoms": 1.36, "density_g_per_cm3": 12.39, "volume_Å3_per_atom": 14.57, "magnetic_order": "ferromagnetic", "kind_of_order_is_decided_in_this_method": false, "net_moment_μB_per_formula_unit": 0.17, "formation_energy_with_spin_orbit_eV_per_atom": -0.126, "band_gap_with_spin_orbit_eV": 0.0, "dimensions_of_bonding": 3, "is_polar": false, "nearest_neighbours_Å": {"Ir–Sn": 2.67, "Ni–Zn": 2.67}, "neighbours": {"Ni": "4 Zn at 2.67 Å, 4 Sn at 2.67 Å and 6 Ir at 3.08 Å", "Ir": "4 Sn at 2.67 Å, 4 Zn at 2.67 Å and 6 Ni at 3.08 Å", "Zn": "4 Ni at 2.67 Å, 4 Ir at 2.67 Å and 6 Sn at 3.08 Å", "Sn": "4 Ir at 2.67 Å, 4 Ni at 2.67 Å and 6 Zn at 3.08 Å"}, "lowest_mixture_of_other_formulas": [{"formula": "NiIrSn2", "space_group": "Pnnm", "share_of_atoms": 0.5, "formation_energy_eV_per_atom": -0.262, "structure_is_by_analogy": true}, {"formula": "NiIrZn2", "space_group": "P4/mmm", "share_of_atoms": 0.5, "formation_energy_eV_per_atom": -0.256, "structure_is_from": "Alexandria"}], "energy_above_that_mixture_meV_per_atom": 119}, "notes_on_the_results": {"notes": ["In a separate calculation of its elastic constants at 0 K, a strain lowered the structure's energy, so it came out mechanically unstable. These values are for it undistorted.", "The formation energy is relative to ferromagnetic fcc Ni, fcc Ir, hcp Zn and grey Sn.", "The magnetic order is undecided, since the lowest states are too close to rank with confidence. DFT often gives a metal weak moments that the real one lacks, so this one's may not be real.", "Its states at the Fermi level have no value with spin–orbit coupling, since the ground state and the further runs with it and without it don't all have the same net moment, which may or may not be the coupling's doing."]}, "run_times": {"relaxation_and_ground_state": ["The learned potential PET-OMat, first guess at the structure, which DFT may not use (4 atoms): 13 s on 4 vCPUs (AMD EPYC).", "Our DFT code, r²SCAN single point, 7 runs: from 6 s (4 atoms, 8×8×8 k-mesh, light settings) to 49 s (8 atoms, 256 k-points, spin-polarised, light settings) on 4 vCPUs (Intel Xeon), summing to 2.2 min.", "Our DFT code, r²SCAN relaxation, 3 runs (4 atoms, 4 steps): from 15 s (9×9×9 k-mesh, spin-polarised) to 22 s (15×15×15 k-mesh) on 4 vCPUs (Intel Xeon), summing to 53 s.", "Our DFT code, r²SCAN relaxation, 4 runs (4 atoms, 15×15×15 k-mesh, spin-polarised, 4 steps): 7 to 19 s each on 16 vCPUs, summing to 47 s.", "Our DFT code, r²SCAN single point with band energies (4 atoms, 15×15×15 k-mesh, bands at 132 k-points, spin-polarised): 33 s on 4 vCPUs (Intel Xeon).", "Our DFT code, r²SCAN single point with density of states, 2 runs (4 atoms, 13×13×13 k-mesh, spin-polarised): 29 s each on 4 vCPUs (Intel Xeon).", "Our DFT code, r²SCAN+SOC single point with density of states (4 atoms, 13×13×13 k-mesh): 29 s on 16 vCPUs (AMD EPYC).", "Together these used 40 vCPU-minutes."]}}